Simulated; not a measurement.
{"formula": "Ca19Ag8N7", "space_group": "Fm-3m", "property": "Bader charges", "method": {"name": "r²SCAN, with Bader's analysis of the density", "program": "our DFT code", "known_error": "In our tests on over 100 crystals, our DFT code's and VASP's mean charges of an element differed by 0.01 e in the median, and by about 0.3 e at most, in perchlorates, where our DFT code's match a calculation with all the electrons."}, "notes": ["Sites are numbered by element in the order of the structure's list, and are given only where an element's atoms differ by 0.05 e or more.", "A Bader charge is not an oxidation state: in a salt it's usually smaller, and in an alloy it also counts how the atoms share the space.", "Our own script averages the atoms' charges, and gives any maximum of the density on a bond between two like atoms of a non-metal or metalloid to those atoms.", "Electrons between the atoms, as in an electride, count as an atom's unless the density has a maximum there."], "caution": "The crystal's structure or ground state is in some doubt; see the notes after the results.", "structure": {"cell": {"a": 14.475}, "sites": [["Ca", "4a", 0, 0, 0], ["Ca", "24e", 0.3349, 0, 0], ["Ca", "48h", 0, 0.1648, 0.1648], ["Ag", "32f", 0.3223, 0.3223, 0.3223], ["N", "4b", 0.5, 0.5, 0.5], ["N", "24e", 0.174, 0, 0]], "relaxed_in": "r²SCAN", "starting_structure": "a measured one from the Crystallography Open Database"}, "values": {"mean_charges_e": {"Ca": 1.33, "Ag": -1.37, "N": -2.03}, "charges_of_unlike_sites_e": {"Ca1": 1.43, "Ca2": 1.33, "Ca3": 1.32, "N1": -2.1, "N2": -2.02}, "mean_basin_volumes_Å3": {"Ca": 15.4, "Ag": 40.8, "N": 19.8}}, "ground_state": {"method": "r²SCAN", "program": "our DFT code", "energy_above_hull_meV_per_atom": 54, "magnetic_order": "none"}, "notes_on_the_results": {"notes": ["The remaining notes are on the crystal's structure and ground state.", "Its volume ends 5% smaller than in the measured structure from which it began, which is beyond the usual error."]}, "run_times": {"this_property": ["Our DFT code, r²SCAN single point with Bader charges (34 atoms, 5×5×5 k-mesh): 21 s on 16 vCPUs (AMD EPYC)."]}}